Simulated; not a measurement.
{"formula": "C32H24N2O2", "space_group": "C2", "property": "electric field gradients and quadrupole couplings", "method": {"name": "r²SCAN+rVV10", "program": "dft", "known_error": "In our tests on 74 crystals, 83 quadrupole couplings of various elements lay typically 10% from the measured ones, and within 25% four times in five, though small ones can be far off."}, "notes": ["The gradients are for atoms at rest. Vzz is the tensor's principal value of largest size. A coupling is the size of eQVzz/h, for the isotope's tabulated quadrupole moment Q (Stone, IAEA, INDC(NDS)-0833, 2021). A site's number counts its element's sites in the structure's order.", "Our tests had no ²H, and no ¹⁴N in a molecule. Where water or a CH₃, NH₃ or NH₄ group turns, a measured coupling is an average, and can be far smaller.", "The remaining notes are on the crystal's structure and ground state.", "In a crystal of molecules, the gap in r²SCAN+rVV10 was typically 35 to 45% narrower than by G₀W₀ in our tests."], "structure": {"cell": {"a": 20.55, "b": 4.755, "c": 14.272, "beta": 123.76}, "sites": [["C", "4c", 0.0162, 0.011, 0.4629], ["C", "4c", 0.0293, 0.9007, 0.2604], ["C", "4c", 0.0297, 0.1494, 0.6449], ["C", "4c", 0.0701, 0.2805, 0.8191], ["C", "4c", 0.0841, 0.3016, 0.9264], ["C", "4c", 0.0851, 0.359, 0.6747], ["C", "4c", 0.1019, 0.0288, 0.2762], ["C", "4c", 0.1106, 0.4486, 0.7845], ["C", "4c", 0.1285, 0.93, 0.2114], ["C", "4c", 0.1382, 0.5, 0.9983], ["C", "4c", 0.1448, 0.2348, 0.3574], ["C", "4c", 0.1632, 0.6546, 0.8586], ["C", "4c", 0.1763, 0.6775, 0.9642], ["C", "4c", 0.1978, 0.0312, 0.2286], ["C", "4c", 0.2138, 0.3381, 0.3739], ["C", "4c", 0.2407, 0.2357, 0.31], ["H", "4c", 0.0055, 0.7982, 0.8218], ["H", "4c", 0.0454, 0.7414, 0.3246], ["H", "4c", 0.0545, 0.1677, 0.953], ["H", "4c", 0.1025, 0.4421, 0.6213], ["H", "4c", 0.0949, 0.7694, 0.1483], ["H", "4c", 0.1249, 0.3131, 0.4088], ["H", "4c", 0.152, 0.5175, 0.0832], ["H", "4c", 0.1931, 0.7927, 0.8337], ["H", "4c", 0.2174, 0.8334, 0.0222], ["H", "4c", 0.205, 0.816, 0.6751], ["H", "4c", 0.2183, 0.9511, 0.1782], ["H", "4c", 0.2469, 0.4978, 0.4373], ["O", "4c", 0.0758, 0.8728, 0.4968], ["N", "4c", 0.0204, 0.1052, 0.7327]], "relaxed_in": "r²SCAN+rVV10", "starting_structure": "a measured one from the Crystallography Open Database"}, "values": {"sites": {"C1": {"Vzz_1e21_V_per_m2": 4.23, "asymmetry": 0.12}, "C2": {"Vzz_1e21_V_per_m2": 3.42, "asymmetry": 0.39}, "C3": {"Vzz_1e21_V_per_m2": -2.2, "asymmetry": 0.5}, "C4": {"Vzz_1e21_V_per_m2": -2.58, "asymmetry": 0.23}, "C5": {"Vzz_1e21_V_per_m2": 2.13, "asymmetry": 0.37}, "C6": {"Vzz_1e21_V_per_m2": 2.21, "asymmetry": 0.19}, "C7": {"Vzz_1e21_V_per_m2": 2.61, "asymmetry": 0.52}, "C8": {"Vzz_1e21_V_per_m2": 2.01, "asymmetry": 0.32}, "C9": {"Vzz_1e21_V_per_m2": 2.58, "asymmetry": 0.28}, "C10": {"Vzz_1e21_V_per_m2": 2.95, "asymmetry": 0.05}, "C11": {"Vzz_1e21_V_per_m2": 2.71, "asymmetry": 0.18}, "C12": {"Vzz_1e21_V_per_m2": 2.74, "asymmetry": 0.26}, "C13": {"Vzz_1e21_V_per_m2": 2.66, "asymmetry": 0.13}, "C14": {"Vzz_1e21_V_per_m2": 2.92, "asymmetry": 0.2}, "C15": {"Vzz_1e21_V_per_m2": 3.21, "asymmetry": 0.05}, "C16": {"Vzz_1e21_V_per_m2": 3.01, "asymmetry": 0.07}, "H1": {"Vzz_1e21_V_per_m2": 2.66, "asymmetry": 0.07, "isotope": "2H", "quadrupole_coupling_size_MHz": 0.184, "highest_NQR_line_MHz": 0.141}, "H2": {"Vzz_1e21_V_per_m2": 2.7, "asymmetry": 0.08, "isotope": "2H", "quadrupole_coupling_size_MHz": 0.187, "highest_NQR_line_MHz": 0.144}, "H3": {"Vzz_1e21_V_per_m2": 2.91, "asymmetry": 0.07, "isotope": "2H", "quadrupole_coupling_size_MHz": 0.201, "highest_NQR_line_MHz": 0.155}, "H4": {"Vzz_1e21_V_per_m2": 2.9, "asymmetry": 0.08, "isotope": "2H", "quadrupole_coupling_size_MHz": 0.2, "highest_NQR_line_MHz": 0.154}, "H5": {"Vzz_1e21_V_per_m2": 2.87, "asymmetry": 0.08, "isotope": "2H", "quadrupole_coupling_size_MHz": 0.198, "highest_NQR_line_MHz": 0.153}, "H6": {"Vzz_1e21_V_per_m2": 2.86, "asymmetry": 0.06, "isotope": "2H", "quadrupole_coupling_size_MHz": 0.198, "highest_NQR_line_MHz": 0.151}, "H7": {"Vzz_1e21_V_per_m2": 2.87, "asymmetry": 0.06, "isotope": "2H", "quadrupole_coupling_size_MHz": 0.199, "highest_NQR_line_MHz": 0.152}, "H8": {"Vzz_1e21_V_per_m2": 2.88, "asymmetry": 0.06, "isotope": "2H", "quadrupole_coupling_size_MHz": 0.199, "highest_NQR_line_MHz": 0.152}, "H9": {"Vzz_1e21_V_per_m2": 2.88, "asymmetry": 0.08, "isotope": "2H", "quadrupole_coupling_size_MHz": 0.199, "highest_NQR_line_MHz": 0.153}, "H10": {"Vzz_1e21_V_per_m2": 2.85, "asymmetry": 0.06, "isotope": "2H", "quadrupole_coupling_size_MHz": 0.197, "highest_NQR_line_MHz": 0.151}, "H11": {"Vzz_1e21_V_per_m2": 2.91, "asymmetry": 0.07, "isotope": "2H", "quadrupole_coupling_size_MHz": 0.201, "highest_NQR_line_MHz": 0.154}, "H12": {"Vzz_1e21_V_per_m2": 2.87, "asymmetry": 0.06, "isotope": "2H", "quadrupole_coupling_size_MHz": 0.198, "highest_NQR_line_MHz": 0.151}, "O": {"Vzz_1e21_V_per_m2": -17.4, "asymmetry": 0.19, "isotope": "17O", "quadrupole_coupling_size_MHz": 10.8, "highest_NQR_line_MHz": 3.21}, "N": {"Vzz_1e21_V_per_m2": -7.13, "asymmetry": 0.08, "Vzz_axis": "at 89° to its shortest bond (to C)", "isotope": "14N", "quadrupole_coupling_size_MHz": 3.52, "highest_NQR_line_MHz": 2.71}}}, "ground_state": {"method": "r²SCAN+rVV10", "program": "dft", "energy_above_hull_meV_per_atom": 196, "magnetic_order": "none"}, "notes_on_the_results": {"notes": ["Among the atoms of N, Vzz lies along 2 different directions.", "By Löwdin's projections, N's p orbital along the axis of Vzz holds 1.52 electrons, and the two across it 1.18 each on average. These counts move charge from anions to cations, so they compare only between sites with like neighbours, and to about 0.03 electron. In our tests such counts followed large changes of a gradient, but not always those of about 10%.", "The remaining notes are on the crystal's structure and ground state.", "Its volume ends 6% smaller than in the measured structure from which it began. The calculation leaves out thermal and zero-point expansion."]}, "run_times": {"this_property": ["r²SCAN+rVV10 single point with electric field gradients (60 atoms, 81 k-points): 30 s on 16 vCPUs (AMD EPYC).", "r²SCAN+rVV10 single point (60 atoms, 81 k-points): 46 s on 16 vCPUs (AMD EPYC).", "Together these used 20 vCPU-minutes."]}}